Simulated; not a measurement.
{"formula": "Mn2FeRh", "space_group": "I-4m2", "property": "orbital make-up of the electronic states", "method": {"name": "r²SCAN, with Löwdin's projections of the states", "program": "our DFT code", "known_error": "In our tests on 61 crystals, our DFT code and VASP agreed within 0.05 eV on a centre and 1 point on a share nine times in ten, but another choice of orbitals often changes a share by 10 to 60% of itself, and typically moves a centre by 0.1 eV, or by 0.3 for an early metal's d and 0.7 for a metal's p."}, "notes": ["Our DFT code projects the states on free atoms' orbitals, made orthogonal by Löwdin's method, and our own script averages over energy, so counts and shares are approximate.", "A shell's centre is the mean energy of the middle 80% of its filled states, over all its element's atoms, and its marks are the means around their 10% and 90% points. Its count includes its share of the bonds, so a formally empty shell has one too.", "Energies are from the Fermi level, and states are counted down to −12 eV. A shell may have gaps between its marks, so its centre is a mean and needn't be a level. Weight in a distant band can pull a mark far out, and the centre too.", "Densities of states are of both spins, and are converged to about 5%, except beside narrow peaks and in dips. Those at the Fermi level are averaged over about 0.1 eV, so beside a steep edge they take in its tail.", "The rest of the states lies in shells that aren't named, such as most elements' outer s, or in no orbital, as between the atoms. Most metals' empty p shells aren't projected on, so their neighbours' counts and shares take in part of that weight.", "The remaining notes are on the crystal's structure and ground state.", "r²SCAN puts the magnetic metals Cr, Fe and Co too low in energy beside many of their compounds, so one that has been made can seem unstable, most of all where that element is among its competing phases.", "r²SCAN can give a metal moments that are too large, or that the real one lacks, and can choose the wrong order.", "r²SCAN's large moments on Mn made several metals' volumes over 5% too large in our tests."], "structure": {"cell": {"a": 3.823, "c": 7.409}, "sites": [["Mn", "2a", 0, 0, 0], ["Mn", "2c", 0, 0.5, 0.25], ["Fe", "2b", 0, 0, 0.5], ["Rh", "2d", 0, 0.5, 0.75]], "relaxed_in": "r²SCAN", "starting_structure": "a calculated one from the Alexandria database"}, "values": {"filled_shells": {"Mn 3d": {"electrons_per_atom": 5.6, "centre_eV": -3.16, "lower_mark_eV": -4.7, "upper_mark_eV": -1.2}, "Fe 3d": {"electrons_per_atom": 6.6, "centre_eV": -3.12, "lower_mark_eV": -4.9, "upper_mark_eV": -0.7}, "Rh 4d": {"electrons_per_atom": 8.5, "centre_eV": -2.87, "lower_mark_eV": -4.9, "upper_mark_eV": -1.2}}, "states_at_the_fermi_level_per_eV_per_atom": 0.46, "mean_states_per_eV_per_atom_in_ranges_from_the_fermi_level": {"−1.5 to 0 eV": 0.85, "−0.3 to 0 eV": 0.46, "0 to 0.3 eV": 0.5, "0 to 1.5 eV": 0.88}, "shares_at_the_fermi_level_percent": {"Fe 3d": 34, "Mn 3d": 31, "Rh 4d": 11, "the rest": 23}, "states_at_the_fermi_level_per_eV_per_atom_of_its_element": {"Mn 3d": 0.29, "Fe 3d": 0.63, "Rh 4d": 0.21}}, "ground_state": {"method": "r²SCAN", "program": "our DFT code", "energy_above_hull_meV_per_atom": 98, "magnetic_order": "ferrimagnetic"}, "notes_on_the_results": {"notes": ["Within 1.5 eV of the Fermi level the density of states, per eV and atom and averaged over about 0.1 eV, is highest (1.35) at the lower end of that range. Within 1.5 eV of the Fermi level it is lowest (0.44) at −0.10 eV."]}, "run_times": {"this_property": ["Our DFT code, r²SCAN single point with density of states (4 atoms, 11×11×11 k-mesh, 19×19×19 k-mesh for the density of states, spin-polarised): 29 s on 16 vCPUs (AMD EPYC)."]}}